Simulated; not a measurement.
{"formula": "Bi4ZnO9", "space_group": "P2/c", "property": "elastic stiffness", "method": {"name": "r²SCAN, from the stresses under strains of about 1% with the atoms relaxed, at 0 K", "program": "dft", "known_error": "In our tests of r²SCAN on semiconductors and insulators without moments, the bulk modulus was typically 6% from the measured one (167 crystals), and the shear modulus 4%, mostly too high (57)."}, "notes": ["The constants are the independent ones, in Voigt's notation, with x along a and y in the plane of a and b.", "The first three moduli are a polycrystal's, as Hill's means of Reuss's and Voigt's bounds, and they give the sound speeds and the Debye temperature. The hydrostatic bulk modulus is a single crystal's, in the limit of zero pressure. The minimum conductivity is Cahill's estimate of what vibrations alone would carry in the same solid fully disordered, at high temperature, and isn't the crystal's.", "An elastically stable crystal can still have unstable vibrations.", "The values leave out spin–orbit coupling.", "The remaining notes are on the crystal's structure and ground state.", "The gap of an oxide of Zn, Cd, In or tetravalent Sn in r²SCAN is often half the real one."], "caution": "The crystal's structure or ground state is in some doubt; see the notes after the results.", "structure": {"cell": {"a": 8.088, "b": 5.689, "c": 11.117, "beta": 127.99}, "sites": [["Bi", "4g", 0.205, 0.1853, 0.0628], ["Bi", "4g", 0.3697, 0.2836, 0.8487], ["Zn", "2e", 0, 0.21, 0.25], ["O", "2f", 0.5, 0.0514, 0.25], ["O", "4g", 0.1211, 0.1455, 0.6118], ["O", "4g", 0.1686, 0.3783, 0.2039], ["O", "4g", 0.2404, 0.0011, 0.4133], ["O", "4g", 0.3099, 0.4538, 0.9993]], "relaxed_in": "r²SCAN", "starting_structure": "a calculated one from the Materials Project"}, "values": {"bulk_modulus_GPa": 87.0, "shear_modulus_GPa": 37.9, "young_modulus_GPa": 99.3, "poisson_ratio": 0.31, "elastically_stable": true, "elastic_constants_GPa": {"C11": 132, "C12": 63.4, "C13": 68.2, "C22": 142, "C23": 66.6, "C33": 142, "C44": 35.8, "C55": 45.4, "C66": 38.3, "C15": -20.0, "C25": -12.2, "C35": -18.7, "C46": 1.7}, "density_g_per_cm3": 8.61, "hydrostatic_bulk_modulus_GPa": 83.7, "bulk_modulus_bounds_GPa": [83.7, 90.3], "shear_modulus_bounds_GPa": [37.4, 38.4], "universal_anisotropy_index": 0.21, "bulk_over_shear_modulus": 2.29, "young_moduli_along_x_y_z_GPa": [88.2, 101, 95.0], "linear_compressibilities_along_x_y_z_per_TPa": [4.57, 3.64, 3.74], "longitudinal_sound_speed_km_per_s": 4.0, "transverse_sound_speed_km_per_s": 2.1, "mean_sound_speed_km_per_s": 2.35, "debye_temperature_K": 287, "minimum_lattice_thermal_conductivity_W_per_m_K": 0.77}, "ground_state": {"method": "r²SCAN", "program": "dft", "energy_above_hull_meV_per_atom": 64, "magnetic_order": "none"}, "notes_on_the_results": {"notes": ["The remaining notes are on the crystal's structure and ground state.", "The crystal's relaxation moved far from the starting structure."]}, "run_times": {"this_property": ["r²SCAN relaxation in a fixed cell for the elastic constants, 9 runs (28 atoms, 54 k-points): from 28 s (6 steps) to 56 s (8 steps) on 16 vCPUs (AMD EPYC), summing to 6.4 min."]}}